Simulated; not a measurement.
{"material": "amorphous Al₅₁P₂₉Li₂₀ oxide", "family": "silicate glasses and oxynitrides", "design": {"base": "Al", "second": "P", "second_percent": 29, "third": "Li", "third_percent": 20, "fourth": null, "fourth_percent": 0, "nitrogen": 0}, "nominal_atomic_percent": {"Al": 19.69, "Li": 7.72, "O": 61.39, "P": 11.2}, "method": "The learned potential PET-MAD-S 1.6 cooled 6 melts of about 98 atoms (starting temperature 4100 to 4400 K) at 110 to 120 K/ps, with its pressure corrected to DFT's, to 45% of their starting temperature, and then to 300 K in a few ps. r²SCAN+rVV10 then relaxed each glass's atoms and volume at 0 K. Springs kept the hot anions from pairing. So fast a quench leaves more disorder than a real glass has, and the composition may really crystallise or unmix. VASP then calculated the cells in r²SCAN+rVV10 at one k-point, without spin. A cell counts as relaxed if no force is over 0.15 eV/Å. A learned potential proposes how the ions follow a strain or a field, and directions in which it slides are pinned. That can leave one cell's modulus a fifth too high. The moduli are Voigt's averages, an upper bound. Neighbours are counted within 1.32 times the cation's usual distance to its three nearest anions, and their means are over the cations. The mean bond length averages each kind of bond's median. The formation energy is from the elements' crystals and molecules, whose runs had their own cutoff and k-meshes, with no correction. The electrons' responses are plain r²SCAN's. The spectrum is of independent electrons on a finer mesh, with the empty bands raised by HSE06's shift. Tauc's line is fitted where α is 30,000 to 200,000 per cm, and no gap is given where it ends well below the cells' lowest transitions. The index is at 633 nm, from ε∞ in a finite field, with that spectrum's dispersion.", "check_against_measurements": {"summary": "Against measurements on dense films and bulk glasses of oxides and oxynitrides, this method's mean error, and its root-mean-square error in a change, were: density 1% low and 5% (45 cases); Young's modulus 18% low and 21% (29 cases); index 1% high and 3% (34 cases); dielectric constant κ 3% low and 37% (76 cases); Tauc gap 13% low and 23% (31 cases, and 1 with no value). Over amorphous materials of all sorts, they were 1% high and 2% for 50 bond lengths, and 1% high and 13% for 53 coordination numbers. No formation energy or thermal conductivity was compared.", "properties": {"density": {"bar": "met", "least_change_taken_as_resolved": "12%"}, "Young's modulus": {"bar": "missed, with an error in a change of 21% (23% among films), against a bar of 11% and 64% for predicting no change", "least_change_taken_as_resolved": "26%"}, "refractive index": {"bar": "missed, with an error in a change of 4.1% among films, against a bar of 3.5% and 19% for predicting no change", "least_change_taken_as_resolved": "7%"}, "dielectric constant κ": {"bar": "missed, with an error in a change of 37% (45% among films), against a bar of 15% and 90% for predicting no change", "least_change_taken_as_resolved": "45%"}, "Tauc gap": {"bar": "missed, with an error in a change of 23%, against a bar of 9% and 39% for predicting no change", "least_change_taken_as_resolved": "26%"}, "mean bond length": {"bar": "missed, with an error in a change of 2.7% among films, against a bar of 2% and 22% for predicting no change", "least_change_taken_as_resolved": "4%"}, "mean coordination number": {"bar": "missed, with an error in a change of 13% (15% among films), against a bar of 10% and 69% for predicting no change", "least_change_taken_as_resolved": "17%"}}}, "density_g_per_cm3": {"mean": 2.656, "standard_error": 0.042, "cells": 6}, "youngs_modulus_gpa": {"mean": 80.753, "standard_error": 4.518, "cells": 6}, "refractive_index": {"mean": 1.55, "standard_error": 0.006, "cells": 4}, "static_dielectric_constant": {"mean": 6.319, "standard_error": 0.284, "cells": 4}, "tauc_gap_ev": {"mean": 6.622, "standard_error": 0.106, "cells": 4}, "mean_coordination": {"mean": 4.228, "standard_error": 0.041, "cells": 6}, "mean_bond_length_angstrom": {"mean": 1.762, "standard_error": 0.009, "cells": 6}, "formation_energy_ev_per_atom": {"mean": -2.866, "standard_error": 0.005, "cells": 6}, "reuss_lower_bound_on_youngs_modulus_gpa": 68.116, "neighbours": {"Al": {"O": {"number": 4.397, "median_distance_angstrom": 1.786}}, "Li": {"O": {"number": 4.13, "median_distance_angstrom": 2.019}}, "O": {"Al": {"number": 1.409, "median_distance_angstrom": 1.786}, "Li": {"number": 0.525, "median_distance_angstrom": 2.019}, "P": {"number": 0.729, "median_distance_angstrom": 1.531}}, "P": {"O": {"number": 4.0, "median_distance_angstrom": 1.531}}}, "spectrum": {"note": "Near and below the gap it includes the defect states that so fast a quench leaves.", "photon_energy_ev": [5.6, 6.1, 6.6, 7.1, 7.6, 8.1, 8.6, 9.1, 9.6], "epsilon_2": [0.0, 0.003, 0.02, 0.073, 0.142, 0.28, 0.46, 0.66, 0.9]}, "notes_on_the_results": {"remarks": ["HSE06's highest filled and lowest empty levels at Γ, which may be a defect's, lie 5.97, 6.12, 6.37, 6.08 eV apart in the cells. It puts the six levels on each side of the gap 1.16 eV further apart, on average, than r²SCAN does.", "Tauc's line is fitted to the cells' mean r²SCAN spectrum of independent electrons, raised by that much, where α is 30,000 to 200,000 cm⁻¹. α first reaches 10,000 cm⁻¹ at 6.95 eV and 100,000 cm⁻¹ at 8.50 eV.", "The cells' own indices are 1.547, 1.559, 1.559, 1.533, and those cells' mean density is 2.610 g/cm³."]}, "run_times": ["melt and quench on the learned potential PET-MAD-S 1.6 (with VASP's single points, to correct its pressure), 6 runs (98 to 99 atoms): 5,327 to 9,045 s each on 4 vCPUs (AMD EPYC).", "r²SCAN+rVV10 relaxation in VASP, 6 runs (98 to 99 atoms): 222 to 443 s each on 16 vCPUs (AMD EPYC, Intel Xeon).", "r²SCAN response to a field in VASP, 4 runs (98 to 99 atoms): 805 to 1,517 s each on 16 vCPUs (AMD EPYC, Intel Xeon).", "r²SCAN+rVV10 force constants in VASP, 4 runs (98 to 99 atoms): 491 to 682 s each on 16 vCPUs (AMD EPYC, Intel Xeon).", "r²SCAN+rVV10 elastic constants in VASP, 6 runs (98 to 99 atoms): 742 to 1,218 s each on 16 vCPUs (AMD EPYC, Intel Xeon).", "HSE06 levels in VASP, 4 runs (98 to 99 atoms): 117 to 228 s each on 16 vCPUs (AMD EPYC).", "r²SCAN optical spectrum in VASP, 4 runs (98 to 99 atoms): 509 to 971 s each on 16 vCPUs (AMD EPYC)."]}